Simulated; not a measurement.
{"title": "Selective deposition: Ru(tmm)(CO)₃ [tricarbonyl(trimethylenemethane)ruthenium] on a layer of the inhibitor SiMe₂Cl₂ [dichlorodimethylsilane] on amorphous Si₃N₄ with 4.3 NH₂ and 4.3 NH per nm²", "layer": {"each_molecule_binds_by": "SiMe₂Cl₂ + H* → SiC₂H₆Cl* + HCl", "molecules_in_the_full_cell": 3, "molecules_per_nm2": 2.6, "note": "The layer is taken as given here, whether or not it would form and last at a process's temperature."}, "notation": "A star marks what is bound to the surface, and an inhibitor's group is written as its formula in square brackets.", "series": [{"series": "Selective deposition: Ru(tmm)(CO)₃ [tricarbonyl(trimethylenemethane)ruthenium] on a layer of SiMe₂Cl₂ [dichlorodimethylsilane] on each surface", "what_changes": "the surface"}, {"series": "Selective deposition: each precursor on a layer of SiMe₂Cl₂ [dichlorodimethylsilane] on amorphous Si₃N₄ with 4.3 NH₂ and 4.3 NH per nm²", "what_changes": "the precursor"}, {"series": "Selective deposition: Ru(tmm)(CO)₃ [tricarbonyl(trimethylenemethane)ruthenium] on a layer of each inhibitor on amorphous Si₃N₄ with 4.3 NH₂ and 4.3 NH per nm²", "what_changes": "the inhibitor"}], "method": {"slab": "The slab was cut from a glass that learned NEP potentials quenched from the melt, and that r²SCAN+rVV10 relaxed to zero stress. Its lower part is held, and the cut bonds there are capped with H. The learned PET-MAD-S 1.6 annealed both the glass and the slab's top, and r²SCAN+rVV10 then chose among several forms. Learned potentials proposed the layer's packing. For this record DFT relaxed all but the 39 held atoms of the slab's 132 (Si₃₄C₆H₄₃N₄₆Cl₃), in a periodic cell of 10.73 by 10.87 Å at 87° (1.16 nm²) that is 30 Å high. Those atoms and that height are the full layer's.", "dft": "Plane-wave PAW DFT, with a cutoff of 540 eV (around which the plane waves fade out), the Γ point alone, Gaussian smearing of 0.01 eV and a dipole correction. Each gas is one molecule in a box, at the same cutoff. Structures were converged on r²SCAN+rVV10's own forces, to 0.05 eV/Å, or at worst 0.1, unless a doubt says otherwise, by our optimiser, in which a learned potential only chooses the next point. Each energy is then a single point with a search for lower electronic states, magnetic ones included. The values in HSE06-D3(BJ), optB88-vdW, rev-vdW-DF2 and ωB97M-V are such single points on r²SCAN+rVV10's structures, and not those methods' own minima or saddles.", "search": "The structures were proposed by the potential PET-MAD (PET-MAD-S 1.6, learned from r²SCAN without spin), with D3(BJ) added. For binding, the whole precursor was dropped on the layer from up to 32 starts, and the lowest were briefly annealed with the layer. A reaction's own start counts as bound too, unless the potential's way in to it has a hump that would hinder it. A lower start behind such a hump is noted, or listed as a reaction if it binds by over 1.8 eV. Each search's energies count from the lowest, in DFT, of a few forms of the layer alone, among them any lower one that it had itself made. These reactions were searched, unless a note says otherwise: the sort that is fastest on the clean face and up to two others, at the roomiest places that the layer leaves, and the likeliest of a few sorts of attack on the inhibitor. For each, the precursor was lowered into the layer from up to 32 starts, held with its bonds half made, and annealed. The lowest structures were climbed to saddles, or scanned along those bonds. Where the top was low, the precursor was also drawn back out by stages, to look for a higher point on its way in. DFT then converged the best path's top and its products, but didn't follow the path between them. A saddle has a negative curvature in DFT along the reacting bonds, and may have soft unstable motions besides. Where none was reached, the top is a structure that springs held, without the springs' energy, which can lie above or below the true saddle. Where the way in has a top too, the values are for the one whose free energy at 500 K is estimated to be higher, and each rate takes whichever is higher by its own method and temperature. A second learned potential also annealed some of the best structures, and its structure is used where DFT found that clearly lower. A lower pose or path, or another reaction altogether, may exist.", "states": "All of these are r²SCAN+rVV10's, unless a key names another method. An atom's number is its place in the cell, and a bonded neighbour is any atom within about 1.3 times the sum of the covalent radii, which at a saddle can be a mere contact. Energies count from the surface before the step, with any arriving gas far away. A slab's gap and edges are those of the whole thin slab at its k-points, surface states and underside included, so they aren't the material's own. The dipole is the whole cell's, and is positive where its positive end is on top. The room above a site is the mean distance to the inhibitors' nearest heavy atom from points 1.5, 3 and 4.5 Å above it, each counted up to 6 Å. Positions are those of the precursor and the atoms that hold it, with the vacuum along +z.", "rates": "Rates are by transition-state theory, from each named method's energies on r²SCAN+rVV10's structures, with a value for each temperature. The spread is the range of the methods' logarithms. rev-vdW-DF2 and optB88-vdW are close kin, so their agreement shows little. Gases are ideal, with their translation, rigid rotation, symmetry number and spin. Estimated vibrations come from a rule of ours, which turns a gas's rigid motions into soft vibrations and is fitted to calculated ones, so their prefactors are only typical ones. On 919 calculated states, most of them outside that fit, it misses the free energy's thermal part by 12% on average (about 13-fold in a rate at 280 °C), and by far more with bulky ligands, so it's shifted to match a like calculated state where there is one. For a bulky precursor that is bonded or reacting on an insulator's layer, that shift instead comes from fits of ours to how tightly its structure is held, made on about 4,000 calculated states. With each face left out in turn, they miss those states' thermal part by 5% on average (about threefold in a rate at 250 °C). They're less sure in the most crowded states, and at a top that is no saddle. Every site is taken to cover 0.2 nm², to match the calculated one, to ignore its neighbours and to trap each molecule that strikes it while it's empty. Desorption follows from that by detailed balance. “At once” marks a constant over kT/h, about 10¹³ s⁻¹, where this theory fails and no spread is given. A reaction's rate is how fast an unreacted site is converted for good, if that were its only reaction. A product can fall back until its by-product leaves, or until a further step uses it up, which is assumed to take a second. Only the time that a site spends unreacted is counted, so a rate can exceed that step's. The rate includes the wait for a molecule, so it can't exceed the collisions, and methods that all reach that limit may still differ on the barrier. Tunnelling, other conformers and a weakly bound molecule's free gliding are left out, so the spread isn't the whole error. These are single steps on an ideal face, and not rates of growth."}, "known_errors": ["This method's transition states missed our check against measurements: r²SCAN+rVV10 put 18 of 19, mostly of small molecules on silicon and metals, lower against the gas than experiments do, and was off by 0.38 eV on average (76% of their mean size, or 3.7 decades in a rate at 250 °C), and rev-vdW-DF2 by 0.30 eV (59%). A second check judged r²SCAN+rVV10's mean errors by pass marks that we fixed beforehand. Its measurements are mostly of small molecules, and its desorptions mostly of weakly bound ones, near 200 K. The 55 free-energy barriers to desorption from metals were 22% off, mostly too high, which passes, but is no better than guessing one value for all (rev-vdW-DF2 was 30% off, mostly too low, and misses). Without Au and Ag r²SCAN+rVV10's error is 32%, which would miss. The 31 on bare oxides and graphite were 18% off, which passes (rev-vdW-DF2 was 29% off, and misses). The 20 prefactors of desorption were 1.5 decades off, mostly too high, which only just passes, but is no better than guessing one value for all. The 16 free-energy barriers to a first reaction on metals were 26% off, mostly too low, which misses (rev-vdW-DF2 was 26% off, mostly too low, and misses). The 14 free-energy barriers to a layer's decomposition on metals were 51% off, mostly too high, which misses, and is no better than guessing one value for all (rev-vdW-DF2 was 50% off, and misses). The worst was four times too high, in a perfect layer that left its fragments no free site, and 3 more layers gave no value. The 10 chances that a precursor reacts at a collision were 4.2 decades off, too high in 8, which misses, and is no better than guessing one value for all (rev-vdW-DF2 was 4.0 decades off, too high in 8, and misses). About half of those references are our estimates from the dose that saturates a face, whereas the calculation is for its best site. The 12 chances that H₂ or CH₄ reacts at a collision with a metal were 1.6 decades off, too high in 12, which passes (rev-vdW-DF2 was 1.0 decades off, too high in 10, and passes). The 43 full layers' densities were 27% off, which misses. On metals the outcome was right for 42 of 43 molecules that react on heating, and 18 of 27 that leave whole, which misses. Another 5 of its slowest cases hadn't ended. No rate was checked for a precursor of Mo, Ru or Hf, on a native oxide, or for any precursor on a layer.", "The layer is one packing in a small periodic cell, on an ideal slab, and a missing molecule repeats in every cell. A real layer has a range of gaps, and boundaries and dirt, and can spread aside to make room. A co-reactant can also change it, as by hydrolysing a silane's remaining ligands. So these numbers don't say whether a real film grows. No barrier in a layer has been checked against a measurement.", "Forty cases on layers were searched again, from another seed and with twice the effort. In r²SCAN+rVV10, 76 bound states moved by 0.06 eV on average (5% of the binding), and three were lower by 0.2 to 0.9 eV. 126 reactions' tops moved by 0.15 eV (13% of their mean distance from the gas's level): 12 were lower by 0.2 to 1.3 eV, and 14 higher by 0.2 to 1.0. So the fastest rate at 250 °C moved over a hundredfold on 17 of 75 faces. Both searches share their potentials and their rules for sites, and can miss the same path.", "Outside the rates, energies are electronic ones, extrapolated to no smearing, with no zero-point, thermal or entropy terms and no spin–orbit coupling. They hold for this slab and coverage, and the slab's size wasn't varied for this case.", "These are calculated steps on ideal slabs, and no forecast of whether or where a film grows, even where the methods agree. A rule that we built on such steps called 22 of 50 published cases of selective deposition rightly (44%), where always saying “no selectivity” gets 25.", "The Si₃N₄ slab isn't in its lowest form. The values here count from the slab as it was prepared, unless they say otherwise."], "doubts": ["This is one patch of 1.2 nm² of one glass, whose sites differ from each other and from other patches'. Its top has tetrahedra that share an edge, which may be unusually reactive."], "on_the_full_layer": {"the_layer_alone": {"room_above_the_roomiest_site_Å": 3.9, "gap_eV": {"r²SCAN+rVV10": 4.01, "HSE06-D3(BJ)": 4.88}, "band_edges_from_the_vacuum_eV": {"r²SCAN+rVV10": {"highest_filled": -5.22, "lowest_empty": -1.21}, "HSE06-D3(BJ)": {"highest_filled": -5.86, "lowest_empty": -0.98}}, "dipole_e_Å": 0.01}, "binding": {"value": {"quantity": "adsorption energy of the whole precursor, which is negative where it binds", "eV": {"r²SCAN+rVV10": -0.55, "HSE06-D3(BJ)": -0.58, "optB88-vdW": -0.73, "rev-vdW-DF2": -0.49, "ωB97M-V": -0.61}, "agreement": "The slab's 5 methods with dispersion agree on the sign, and span 0.24 eV, or 44% of r²SCAN+rVV10's value."}, "held_by": "no bond or hydrogen bond, going by distances", "shortest_distances_Å": {"its H to an inhibitor's Cl": 2.72}, "height_of_its_Ru_above_the_undisturbed_layer's_highest_heavy_atom_Å": 2.4, "bader_charge_of_the_bound_molecule_e": -0.01}, "reactions": [{"sort": "loss of its CO to the gas", "equation": "Ru(tmm)(CO)₃ → Ru(tmm)(CO)₂* + CO", "outcome": "Its products didn't keep their bonds as DFT relaxed them."}, {"sort": "addition of the face's N–H to its tmm ligand and its Ru", "equation": "N–H* + Ru(tmm)(CO)₃ → N–Ru(CO)₃(tmm·H)*"}], "not_searched": ["No attack on the inhibitor was searched, since none of the usual sorts suits it and this precursor.", "The clean face's reaction Ru(tmm)(CO)₃ → RuC₇H₆O₃(NH₂)*, with what it took from the face in brackets wasn't searched here."], "rates": {"celsius": [150, 250, 350], "gas_pressure_Pa": 10, "log10_collisions_with_a_site_per_second": [4.2, 4.2, 4.1], "the_whole_molecule": {"vibrations": "estimated", "entropy_of_adsorption_J_per_mol_K_at_250_C_and_1_bar": -184, "desorption": {"log10_rate_constant_per_second": {"r²SCAN+rVV10": [12.4, "at once", "at once"], "rev-vdW-DF2": ["at once", "at once", "at once"], "optB88-vdW": [10.2, 11.6, 12.6], "HSE06-D3(BJ)": [11.9, "at once", "at once"], "ωB97M-V": [11.6, 12.8, "at once"]}}, "log10_share_of_sites_taken_if_it_did_not_react": {"r²SCAN+rVV10": [-8.2, -9.2, -9.9], "rev-vdW-DF2": [-8.8, -9.7, -10.3], "optB88-vdW": [-6.0, -7.5, -8.4], "HSE06-D3(BJ)": [-7.7, -8.9, -9.6], "ωB97M-V": [-7.4, -8.6, -9.4], "spread": [2.8, 2.2, 1.9]}}, "reactions": [{"equation": "N–H* + Ru(tmm)(CO)₃ → N–Ru(CO)₃(tmm·H)*"}]}}, "on_the_layer_with_one_molecule_missing": {"the_layer_alone": {"room_above_the_roomiest_site_Å": 4.4, "gap_eV": {"r²SCAN+rVV10": 3.98, "HSE06-D3(BJ)": 4.74}, "band_edges_from_the_vacuum_eV": {"r²SCAN+rVV10": {"highest_filled": -5.02, "lowest_empty": -1.04}, "HSE06-D3(BJ)": {"highest_filled": -5.65, "lowest_empty": -0.91}}, "dipole_e_Å": 0.15}, "binding": {"value": {"quantity": "adsorption energy of the whole precursor, which is negative where it binds", "eV": {"r²SCAN+rVV10": -0.59, "HSE06-D3(BJ)": -0.62, "optB88-vdW": -0.8, "rev-vdW-DF2": -0.52, "ωB97M-V": -0.65}, "agreement": "The slab's 5 methods with dispersion agree on the sign, and span 0.28 eV, or 47% of r²SCAN+rVV10's value."}, "held_by": "no bond or hydrogen bond, going by distances", "shortest_distances_Å": {"its H to an inhibitor's Cl": 2.69}, "height_of_its_Ru_above_the_undisturbed_layer's_highest_heavy_atom_Å": 1.3, "bader_charge_of_the_bound_molecule_e": -0.03}, "reactions": [{"sort": "loss of its CO to the gas", "equation": "Ru(tmm)(CO)₃ → Ru(tmm)(CO)₂* + CO", "outcome": "DFT converged a saddle. On the way in between the inhibitors, the potential found no hump that lay above both its own top of the reaction and a level 1.1 eV under the gas.", "doubts": ["Some of these results are doubtful; see the notes after them."], "values": [{"quantity": "energy of the saddle, from the layer and the gas apart", "eV": {"r²SCAN+rVV10": 1.27, "HSE06-D3(BJ)": 1.24, "optB88-vdW": 1.01, "rev-vdW-DF2": 1.35, "ωB97M-V": 1.08}, "agreement": "The slab's 5 methods with dispersion agree on the sign, and span 0.34 eV, or 27% of r²SCAN+rVV10's value."}, {"quantity": "barrier, from the bound precursor to the saddle", "eV": {"r²SCAN+rVV10": 1.87, "HSE06-D3(BJ)": 1.86, "optB88-vdW": 1.81, "rev-vdW-DF2": 1.88, "ωB97M-V": 1.73}, "agreement": "The slab's 5 methods with dispersion span 0.15 eV, or 8% of r²SCAN+rVV10's value."}, {"quantity": "that top less the same reaction's on the clean face, each from its own reactants apart, in its own cell and at its own best site, which needn't be the same one", "eV": {"r²SCAN+rVV10": 0.35, "HSE06-D3(BJ)": 0.4, "optB88-vdW": 0.3, "rev-vdW-DF2": 0.37, "ωB97M-V": 0.23}, "agreement": "The slab's 5 methods with dispersion agree on the sign, and span 0.17 eV, or 49% of r²SCAN+rVV10's value."}, {"quantity": "reaction energy with all the products on the surface, from the layer and the gas apart", "eV": {"r²SCAN+rVV10": 0.83, "HSE06-D3(BJ)": 0.68, "optB88-vdW": 0.62, "rev-vdW-DF2": 0.94, "ωB97M-V": 0.48}, "agreement": "The slab's 5 methods with dispersion agree on the sign, and span 0.46 eV, or 55% of r²SCAN+rVV10's value."}, {"quantity": "reaction energy with its last product in the gas, from the layer and the gas apart", "eV": {"r²SCAN+rVV10": 0.92, "HSE06-D3(BJ)": 0.81, "optB88-vdW": 0.75, "rev-vdW-DF2": 1.03, "ωB97M-V": 0.57}, "agreement": "The slab's 5 methods with dispersion agree on the sign, and span 0.46 eV, or 50% of r²SCAN+rVV10's value."}], "states": [{"state": "the reaction's top", "energy_eV": 1.27, "lengths_Å": {"Ru124–N101": 2.83, "Ru124–C135": 2.78}, "height_of_its_Ru_above_the_undisturbed_layer's_highest_heavy_atom_Å": 0.7, "bonded_neighbours_Å": {"N101": "H103 1.01, H102 1.01, Si71 1.74", "Ru124": "C139 1.87, C137 1.88, C126 2.07, C128 2.14, C127 2.25, C125 2.31", "C135": "O136 1.14"}, "bader_charges_e": {"N101": -1.53, "Ru124": 0.86, "C135": 1.14}, "gap_eV": {"r²SCAN+rVV10": 2.75, "HSE06-D3(BJ)": 3.78}, "dipole_e_Å": 0.03}, {"state": "the products on the surface", "energy_eV": 0.83, "lengths_Å": {"Ru124–N101": 2.28, "Ru124–C135": 5.49}, "height_of_its_Ru_above_the_undisturbed_layer's_highest_heavy_atom_Å": -0.3, "bonded_neighbours_Å": {"N101": "H103 1.02, H102 1.02, Si71 1.77, Ru124 2.28", "Ru124": "C137 1.85, C139 1.88, C126 2.07, C128 2.18, C127 2.25, C125 2.25, N101 2.28", "C135": "O136 1.13"}, "bader_charges_e": {"N101": -1.49, "Ru124": 0.92, "C135": 1.21}, "gap_eV": {"r²SCAN+rVV10": 3.82, "HSE06-D3(BJ)": 4.87}, "dipole_e_Å": -0.19}, {"state": "the surface without what leaves", "energy_eV": 0.92, "lengths_Å": {"Ru124–N101": 2.33}, "height_of_its_Ru_above_the_undisturbed_layer's_highest_heavy_atom_Å": -0.4, "bonded_neighbours_Å": {"N101": "H103 1.02, H102 1.02, Si71 1.78, Ru124 2.33", "Ru124": "C137 1.85, C139 1.88, C126 2.07, C128 2.18, C125 2.26, C127 2.27, N101 2.33"}, "bader_charges_e": {"N101": -1.49, "Ru124": 0.9}, "gap_eV": {"r²SCAN+rVV10": 3.79, "HSE06-D3(BJ)": 4.81}, "dipole_e_Å": -0.16}], "positions_Å": {"the reaction's top": "Si71 1.26 1.38 13.26; N101 0.80 1.57 14.93; H102 0.93 0.69 15.42; H103 -0.16 1.84 15.05; Ru124 1.77 2.49 17.42; C125 2.93 0.91 18.65; C126 1.68 1.35 19.15; C127 0.50 0.94 18.45; C128 1.66 2.74 19.54; H129 3.84 1.30 19.10; H130 3.00 -0.07 18.19; H131 -0.46 1.32 18.78; H132 0.48 -0.02 17.96; H133 0.72 3.17 19.88; H134 2.55 3.16 19.99; C135 3.70 1.18 15.92; O136 4.82 1.04 16.02; C137 3.07 3.84 17.30; O138 3.81 4.71 17.47; C139 0.26 3.53 17.06; O140 -0.74 4.09 17.00"}, "notes_on_the_results": {"doubts": ["Its saddle wasn't followed down to the reactants and the products."]}}, {"sort": "addition of the face's N–H to its tmm ligand and its Ru", "equation": "N–H* + Ru(tmm)(CO)₃ → N–Ru(CO)₃(tmm·H)*"}], "not_searched": ["No attack on the inhibitor was searched, since none of the usual sorts suits it and this precursor.", "The clean face's reaction Ru(tmm)(CO)₃ → RuC₇H₆O₃(NH₂)*, with what it took from the face in brackets wasn't searched here."], "rates": {"celsius": [150, 250, 350], "gas_pressure_Pa": 10, "log10_collisions_with_a_site_per_second": [4.2, 4.2, 4.1], "the_whole_molecule": {"vibrations": "estimated", "entropy_of_adsorption_J_per_mol_K_at_250_C_and_1_bar": -184, "desorption": {"log10_prefactor_per_second_at_250_C": 17.6, "arrhenius_activation_energy_eV_at_250_C": {"r²SCAN+rVV10": 0.48, "optB88-vdW": 0.68, "HSE06-D3(BJ)": 0.51, "ωB97M-V": 0.54}, "log10_rate_constant_per_second": {"r²SCAN+rVV10": [11.8, 12.9, "at once"], "rev-vdW-DF2": [12.7, "at once", "at once"], "optB88-vdW": [9.4, 11.0, 12.0], "HSE06-D3(BJ)": [11.5, 12.7, "at once"], "ωB97M-V": [11.1, 12.4, "at once"], "spread": [3.3, null, null]}}, "log10_share_of_sites_taken_if_it_did_not_react": {"r²SCAN+rVV10": [-7.6, -8.7, -9.5], "rev-vdW-DF2": [-8.4, -9.4, -10.1], "optB88-vdW": [-5.2, -6.8, -7.9], "HSE06-D3(BJ)": [-7.3, -8.5, -9.3], "ωB97M-V": [-6.9, -8.2, -9.0], "spread": [3.2, 2.6, 2.2]}}, "reactions": [{"equation": "Ru(tmm)(CO)₃ → Ru(tmm)(CO)₂* + CO", "vibrations": "estimated", "over_its_transition_state_from_the_bound_molecule": {"log10_prefactor_per_second_at_250_C": 13.0, "arrhenius_activation_energy_eV_at_250_C": {"r²SCAN+rVV10": 1.84, "rev-vdW-DF2": 1.85, "optB88-vdW": 1.78, "HSE06-D3(BJ)": 1.83, "ωB97M-V": 1.7}, "log10_rate_constant_per_second": {"r²SCAN+rVV10": [-8.9, -4.7, -1.9], "rev-vdW-DF2": [-9.0, -4.8, -2.0], "optB88-vdW": [-8.2, -4.1, -1.4], "HSE06-D3(BJ)": [-8.8, -4.6, -1.8], "ωB97M-V": [-7.3, -3.4, -0.8], "spread": [1.7, 1.4, 1.2]}}, "log10_reverse_rate_constant_per_second": {"r²SCAN+rVV10": [7.3, 8.3, 9.0], "rev-vdW-DF2": [7.7, 8.6, 9.3], "optB88-vdW": [8.0, 8.9, 9.5], "HSE06-D3(BJ)": [6.1, 7.3, 8.2], "ωB97M-V": [5.5, 6.9, 7.8], "spread": [2.5, 2.0, 1.7]}, "desorption_of_its_by_product": "at once", "log10_chance_that_a_colliding_molecule_reacts_before_it_leaves": {"r²SCAN+rVV10": [-20.7, -17.7, -15.5], "rev-vdW-DF2": [-21.7, -18.4, -16.2], "optB88-vdW": [-17.6, -15.1, -13.4], "HSE06-D3(BJ)": [-20.3, -17.3, -15.2], "ωB97M-V": [-18.4, -15.8, -14.0], "spread": [4.1, 3.3, 2.8]}, "log10_rate_per_site_per_second_if_it_were_the_only_reaction": {"r²SCAN+rVV10": [-16.5, -13.5, -11.4], "rev-vdW-DF2": [-17.5, -14.3, -12.1], "optB88-vdW": [-13.4, -11.0, -9.3], "HSE06-D3(BJ)": [-16.1, -13.1, -11.1], "ωB97M-V": [-14.2, -11.6, -9.8], "spread": [4.1, 3.3, 2.8]}}, {"equation": "N–H* + Ru(tmm)(CO)₃ → N–Ru(CO)₃(tmm·H)*"}]}}, "run_times": ["annealing of the layer with the learned potential PET-MAD and D3(BJ), 2 runs (123 to 132 atoms): 451 to 490 s each on 16 vCPUs (AMD EPYC).", "search for the precursor's poses on the layer with the learned potential PET-MAD and D3(BJ), 2 runs (140 to 149 atoms): 618 to 628 s each on 16 vCPUs (Intel Xeon).", "search for the precursor's reaction in the layer with the learned potential PET-MAD and D3(BJ), 4 runs (140 to 149 atoms): 2,229 to 3,355 s each on 16 vCPUs (AMD EPYC, Intel Xeon).", "r²SCAN+rVV10 relaxation of a molecule in the DFT code, with the learned potential PET-MAD choosing the steps, 2 runs (2 to 17 atoms): 14 to 42 s each on 8 vCPUs (AMD EPYC).", "r²SCAN+rVV10 single point of a molecule in the DFT code, with a search for lower electronic states, 2 runs (2 to 17 atoms): 18 to 45 s each on 8 vCPUs (AMD EPYC).", "r²SCAN+rVV10 relaxation, with the learned potential PET-MAD choosing the steps, 18 runs (123 to 149 atoms): 27 to 159 s each on 16 vCPUs (AMD EPYC, Intel Xeon).", "anneals by molecular dynamics, and relaxations with a learned potential, and not DFT, 8 runs (140 to 149 atoms): 122 to 163 s each on one shared H100.", "r²SCAN+rVV10 single point, with a search for lower electronic states, 14 runs (123 to 149 atoms): 38 to 313 s each on 16 vCPUs (AMD EPYC, Intel Xeon).", "r²SCAN+rVV10 search for a saddle in the DFT code, with the learned potential PET-MAD choosing the steps, 6 runs (140 to 149 atoms): 262 to 470 s each on 16 vCPUs (AMD EPYC, Intel Xeon).", "rev-vdW-DF2 single point, with a search for lower electronic states, 2 runs (123 to 132 atoms): 38 to 45 s each on 16 vCPUs (AMD EPYC).", "optB88-vdW single point, with a search for lower electronic states, 2 runs (123 to 132 atoms): 51 to 120 s each on 16 vCPUs (AMD EPYC, Intel Xeon).", "HSE06-D3(BJ) single point, with a search for lower electronic states, 2 runs (123 to 132 atoms): 258 to 463 s each on 16 vCPUs (Intel Xeon).", "ωB97M-V single point, with a search for lower electronic states, 2 runs (123 to 132 atoms): 975 to 981 s each on 16 vCPUs (Intel Xeon).", "rev-vdW-DF2 single point of a molecule in the DFT code, with a search for lower electronic states, 2 runs (2 to 17 atoms): 12 to 36 s each on 8 vCPUs (AMD EPYC).", "optB88-vdW single point of a molecule in the DFT code, with a search for lower electronic states, 2 runs (2 to 17 atoms): 10 to 38 s each on 8 vCPUs (AMD EPYC).", "HSE06-D3(BJ) single point of a molecule in the DFT code, with a search for lower electronic states (17 atoms): 16 s on one H200.", "ωB97M-V single point of a molecule in the DFT code, with a search for lower electronic states (17 atoms): 24 s on one H200.", "HSE06-D3(BJ) single point of a molecule in the DFT code, with a search for lower electronic states (2 atoms): 11 s on 8 vCPUs (AMD EPYC).", "ωB97M-V single point of a molecule in the DFT code, with a search for lower electronic states (2 atoms): 28 s on 8 vCPUs (AMD EPYC).", "rev-vdW-DF2 single points on 6 structures in the DFT code, with a search for lower electronic states, 2 runs (140 to 149 atoms): 323 to 355 s each on 16 vCPUs (AMD EPYC, Intel Xeon).", "optB88-vdW single points on 6 structures in the DFT code, with a search for lower electronic states, 2 runs (140 to 149 atoms): 519 to 798 s each on 16 vCPUs (Intel Xeon).", "HSE06-D3(BJ) single points on 6 structures in the DFT code, with a search for lower electronic states, 2 runs (140 to 149 atoms): 1,019 to 1,249 s each on 16 vCPUs (AMD EPYC).", "ωB97M-V single points on 6 structures in the DFT code, with a search for lower electronic states, 2 runs (140 to 149 atoms): 4,226 to 9,546 s each on 16 vCPUs (AMD EPYC, Intel Xeon)."]}